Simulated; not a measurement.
{"formula": "Ca3Gd4O9", "space_group": "R3", "property": "dielectric response", "method": {"name": "r²SCAN finite displacements for the vibrations and the Born charges, by forces and Berry phases, and HSE06 perturbation theory for the electronic permittivity, at 0 K, in its magnetic order", "program": "dft", "known_error": "In our tests of this method on magnetic insulators in which HSE06 gave a value, most of them with a U, the electronic permittivity was typically 5% from the measured one (12 crystals, whose mean errors reached 10%), and the static one typically 7% (15, many measured at room temperature, whose mean errors reached 21%)."}, "notes": ["Perturbation theory here doesn't take r²SCAN with spin, so the electronic permittivity is HSE06's, on the same structure.", "The indices and the reflectance, at normal incidence, hold well below the gap and above the vibrations, and the polarisability is by Clausius and Mossotti's relation. A single permittivity is a mean over directions, and the single index and the reflectance follow from the mean electronic permittivity. The principal indices are listed lowest first, and the birefringence is their spread.", "Tensors have x along a and y in the plane of a and b, and a Born tensor is that of the atom at its site's listed position, with a row for each direction of the field. An element's sites are numbered in the structure's order.", "The listed frequencies are harmonic, at Γ and transverse, with each degenerate set given once. Stability away from Γ wasn't calculated.", "The static permittivity is for a cell that keeps its shape, so it leaves out any part from a piezoelectric strain.", "The remaining notes are on the crystal's structure and ground state.", "The gap in r²SCAN is typically 20 to 30% too narrow, by our tests.", "r²SCAN can choose the wrong magnetic order, or give one to a crystal that really has none."], "caution": "The crystal's structure or ground state is in some doubt; see the notes after the results.", "values": {"static_permittivity": 24.8, "electronic_permittivity": 3.57, "ionic_permittivity": 21.2, "refractive_index": 1.89, "principal_refractive_indices": [1.887, 1.887, 1.892], "birefringence": 0.005, "reflectance_below_the_gap": 0.095, "electronic_polarisability_Å3_per_formula_unit": 27.6, "static_permittivity_tensor": [[26.0, 0, 0], [0, 26.0, 0], [0, 0, 22.4]], "electronic_permittivity_tensor": [[3.56, 0, 0], [0, 3.56, 0], [0, 0, 3.58]], "born_charges_e": [{"site": "Ca1", "mean": 2.39, "tensor": [[2.46, 0.06, 0], [-0.06, 2.46, 0], [0, 0, 2.26]]}, {"site": "Ca2", "mean": 2.36, "tensor": [[2.52, -0.04, 0], [0.04, 2.52, 0], [0, 0, 2.03]]}, {"site": "Ca3", "mean": 2.37, "tensor": [[2.54, -0.05, 0], [0.05, 2.54, 0], [0, 0, 2.05]]}, {"site": "Gd1", "mean": 4.0, "tensor": [[3.68, -0.26, 0], [0.26, 3.68, 0], [0, 0, 4.63]]}, {"site": "Gd2", "mean": 3.6, "tensor": [[3.4, -0.12, 0], [0.12, 3.4, 0], [0, 0, 4.01]]}, {"site": "Gd3", "mean": 3.52, "tensor": [[3.67, 0.11, 0], [-0.11, 3.67, 0], [0, 0, 3.22]]}, {"site": "Gd4", "mean": 3.95, "tensor": [[3.89, 0.27, 0], [-0.27, 3.89, 0], [0, 0, 4.05]]}, {"site": "O1", "mean": -2.46, "tensor": [[-2.74, -0.45, 0.33], [-0.46, -2.2, 0.58], [0.22, 0.56, -2.46]]}, {"site": "O2", "mean": -2.5, "tensor": [[-2.09, -0.01, -0.17], [-0.02, -2.92, -0.73], [-0.16, -0.82, -2.48]]}, {"site": "O3", "mean": -2.44, "tensor": [[-2.68, 0.43, -0.41], [0.44, -2.15, 0.47], [-0.4, 0.53, -2.48]]}], "infrared_active_frequencies_cm-1": [63, 81, 88, 119, 126, 130, 140, 164, 181, 193, 204, 222, 229, 231, 270, 275, 275, 305, 338, 353, 360, 383, 407, 414, 416, 458, 473, 500, 597, 642], "permittivity_that_each_adds": [6.66, 0.15, 0.01, 3.37, 1.14, 0.6, 0.01, 1.1, 0.11, 3.09, 0.03, 0.01, 0.02, 0.35, 0.38, 0.31, 0.04, 0.02, 2.05, 0.27, 0.0, 0.32, 0.01, 0.39, 0.16, 0.29, 0.02, 0.29, 0.01, 0.0], "other_optical_frequencies_cm-1": [], "highest_polar_longitudinal_frequency_cm-1": 644}, "structure": {"cell": {"a": 5.839, "c": 25.449}, "sites": [["Ca", "3a", 0, 0, 0], ["Ca", "3a", 0, 0, 0.1812], ["Ca", "3a", 0, 0, 0.5652], ["Gd", "3a", 0, 0, 0.3083], ["Gd", "3a", 0, 0, 0.4352], ["Gd", "3a", 0, 0, 0.7425], ["Gd", "3a", 0, 0, 0.8732], ["O", "9b", 0.023, 0.6506, 0.0372], ["O", "9b", 0.0411, 0.3372, 0.9236], ["O", "9b", 0.0436, 0.7079, 0.485]], "relaxed_in": "r²SCAN", "starting_structure": "a guess, made by putting other elements into a known structure and scaling its cell"}, "ground_state": {"method": "r²SCAN", "program": "dft", "energy_above_hull_meV_per_atom": 143, "magnetic_order": "antiferromagnetic", "kind_of_order_is_decided_in_this_method": false}, "notes_on_the_results": {"notes": ["Of the 21.2 that the ions add to the mean permittivity, 6.66 comes from the vibration at 63 cm⁻¹ (kinetic energy 46% O, 39% Gd and 15% Ca), 3.37 from that at 119 cm⁻¹ (46% Gd, 43% O and 11% Ca) and 3.09 from that at 193 cm⁻¹ (56% O and 41% Gd). The polar vibrations' mean frequency, weighted by what each adds and taken over inverse squares, is 97 cm⁻¹.", "The lowest optical vibration's kinetic energy is 46% O, 39% Gd and 15% Ca, and the highest one's 98% O.", "For comparison, the crystal was relaxed again and calculated wholly in PBEsol. Its volume there is 2.0% smaller. That gives a mean electronic permittivity of 4.26 and a static one of 29.9, with the lowest vibration at 56 cm⁻¹. That relaxation, and any run in PBEsol with phonons or Berry phases, count in this record's times, but not in its values.", "The remaining notes are on the crystal's structure and ground state.", "The crystal's relaxation moved far from the starting structure.", "The magnetic order is undecided, since the lowest states are too close to rank with confidence.", "The gap depends on the order: in r²SCAN and on the same k-points, another state, with a net moment of 14.0 μB per formula unit, has a gap that is 0.17 eV narrower."]}, "run_times": {"this_property": ["r²SCAN finite-difference Γ-point phonons with their ground state (32 atoms, 25 k-points, spin-polarised): 62 min on 16 vCPUs (AMD EPYC).", "r²SCAN single point with Berry-phase polarisation, 33 runs (32 atoms, 4×4×4 k-mesh, spin-polarised): 2.6 to 6.2 min each on 16 vCPUs (AMD EPYC), summing to 2.7 h.", "HSE06 single point (32 atoms, 16 k-points, spin-polarised): 2.0 min on 16 vCPUs (AMD EPYC).", "HSE06 DFPT permittivity and Born charges with their ground state (32 atoms, 16 k-points, spin-polarised): 37 min on 32 vCPUs (AMD EPYC).", "PBEsol single point (32 atoms, 25 k-points, spin-polarised): 25 s on 4 vCPUs (AMD EPYC).", "PBEsol single point (32 atoms, 98 k-points, spin-polarised): 25 s on 16 vCPUs (AMD EPYC).", "PBEsol relaxation (32 atoms, 25 k-points, spin-polarised, 7 steps): 20 s on 16 vCPUs (AMD EPYC).", "PBEsol single point with band energies, 2 runs (32 atoms, 98 k-points, spin-polarised): 54 s (bands at 25 k-points) and 56 s (bands at 27 k-points) on 16 vCPUs (AMD EPYC).", "PBEsol DFPT Γ-point phonons, permittivity and Born charges with their ground state (32 atoms, 49 k-points, 64-point k-mesh for the field's response in a reduced basis, spin-polarised): 4.9 h on 16 vCPUs (AMD EPYC).", "Together these used 160 vCPU-hours."]}}